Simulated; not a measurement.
{"material": "amorphous Nb₆₂Bi₃₈ oxide", "nominal_atomic_percent": {"Bi": 12.18, "Nb": 19.87, "O": 67.95}, "how_its_cells_were_made": "The learned potential PET-MAD-S 1.6 cooled 6 melts of about 100 atoms (starting temperature 3600 to 4000 K) at 80 to 87 K/ps, with its pressure corrected to DFT's, to 45% of their starting temperature, and then to 300 K in a few ps. VASP, in r²SCAN+rVV10 without spin, then relaxed each glass's atoms and volume at 0 K. Springs kept the hot anions from pairing. So fast a quench leaves more disorder than a real glass has, and the composition may really crystallise or unmix.", "cell": "Number 6 of 6. One cell's values scatter about the glass's.", "atoms_in_the_cell": {"Bi": 12, "Nb": 20, "O": 68}, "structure": {"method": "A learned potential's quench, last relaxed in r²SCAN+rVV10 by our DFT code.", "cubic_cell_side_angstrom": 11.309, "positions_angstrom": {"Bi": [[4.42, 9.81, 7.68], [8.18, 10.62, 5.1], [7.09, 1.6, 2.87], [4.12, 7.62, 4.0], [9.21, 1.92, 8.57], [7.48, 9.42, 1.76], [1.81, 4.76, 11.07], [2.27, 0.83, 10.72], [0.73, 2.05, 5.15], [4.31, 7.73, 0.29], [10.17, 4.13, 2.59], [10.57, 8.02, 7.36]], "Nb": [[6.29, 1.82, 6.81], [1.12, 8.67, 10.33], [5.0, 4.03, 10.46], [9.72, 7.62, 3.61], [4.46, 10.83, 2.27], [6.11, 0.73, 10.46], [4.81, 4.64, 6.35], [7.99, 6.21, 0.37], [7.22, 5.13, 8.42], [1.81, 9.97, 5.22], [4.07, 1.27, 4.77], [9.78, 10.94, 10.99], [7.44, 8.61, 9.57], [1.24, 3.11, 8.31], [7.33, 7.53, 6.5], [2.4, 6.66, 8.19], [1.25, 5.37, 5.33], [1.35, 7.14, 2.53], [10.6, 0.18, 2.66], [7.06, 5.31, 3.66]], "O": [[4.99, 8.92, 2.31], [2.67, 2.34, 4.24], [2.28, 10.06, 10.09], [3.13, 8.9, 6.14], [0.57, 10.81, 3.86], [1.66, 3.7, 6.39], [11.25, 1.87, 2.62], [6.63, 7.14, 8.72], [6.21, 10.05, 9.5], [3.38, 6.89, 2.07], [3.9, 7.52, 8.68], [5.15, 4.41, 8.62], [1.46, 6.67, 10.01], [8.56, 4.0, 8.9], [4.29, 0.54, 10.17], [1.36, 8.33, 8.35], [7.0, 7.08, 4.6], [3.73, 10.73, 4.1], [8.61, 7.42, 1.9], [6.73, 3.75, 6.89], [9.14, 4.87, 0.76], [3.03, 10.89, 1.24], [8.36, 8.9, 7.91], [6.05, 1.89, 4.77], [4.18, 5.59, 11.18], [2.19, 1.61, 8.6], [2.37, 4.76, 8.8], [6.01, 2.51, 11.19], [9.15, 9.5, 3.45], [5.99, 6.09, 6.74], [0.44, 3.45, 9.98], [10.67, 0.75, 9.81], [9.08, 5.74, 3.71], [0.72, 6.32, 6.9], [5.97, 11.16, 0.94], [11.07, 8.26, 2.47], [2.45, 5.93, 4.04], [4.37, 2.79, 6.34], [10.73, 9.33, 10.07], [6.55, 5.62, 1.97], [9.12, 0.85, 3.96], [2.2, 8.59, 3.75], [4.7, 1.37, 2.84], [8.93, 0.06, 1.46], [3.4, 3.11, 10.78], [6.68, 10.83, 3.6], [8.75, 7.01, 10.22], [6.26, 1.6, 8.66], [5.04, 0.3, 6.45], [8.46, 9.46, 11.01], [6.48, 7.78, 0.1], [0.53, 5.54, 1.93], [3.24, 5.75, 6.5], [9.18, 7.98, 5.56], [1.53, 8.07, 0.79], [2.33, 0.36, 5.89], [0.11, 4.11, 4.47], [8.01, 1.14, 6.61], [8.46, 6.14, 7.31], [5.31, 4.84, 4.54], [6.02, 8.9, 6.55], [0.11, 6.78, 4.34], [7.82, 3.61, 3.58], [11.29, 10.93, 0.93], [8.13, 0.64, 10.35], [10.98, 2.47, 7.41], [6.78, 5.11, 10.45], [0.28, 9.49, 6.16]]}}, "density": {"method": "The volume that VASP's r²SCAN+rVV10 gave after the learned potential's quench.", "known_error": "It was 4% from the measured density (root mean square) in 45 oxide glasses and dense films.", "g_per_cm3": 6.26}, "thermal_conductivity": {"method": "Calculated by the harmonic theory of Allen and Feldman, in r²SCAN+rVV10 without spin, by our plane-wave PAW DFT code. That relaxed the cell's atoms again at its volume, to 0.003 eV/Å, and found its force constants by perturbation theory, at 500 eV and Γ. They were interpolated to 4×4×4 wavevectors, with the long-ranged forces of the Born charges. A mode's diffusivity sums its couplings to the others by the heat flux, and we gave that sum's delta function a Gaussian's standard deviation of 1 meV, which is four spacings of the lower half of the modes. The modes have Bose–Einstein statistics, and the structure is frozen at every temperature. Anharmonicity, the long free paths of sound waves, any electrons' heat and a film's interfaces are left out.", "known_error": "It usually reads low, and it failed its check on films. For about 55 bulk oxide glasses at room temperature, it gave a median 0.8 of the measured value, and 0.65 to 1.1 for eight in ten. About a quarter of those were measured as diffusivities, which we multiplied by our own heat capacities. For 19 oxide and nitride films the median was 0.8 too, but that range was 0.5 to 1.6, and it predicted the changes between one laboratory's films no better than assuming none. In–Zn and In–Ga–Zn oxides read 0.45 to 0.75, and no oxide of Hf or Zr could be checked. Other temperatures are nearly unchecked, and the cold values can be much lower still, as Si₃N₄'s was at 100 K.", "cautions": ["Some of these results are doubtful; see the notes after them."], "at_300_k_w_per_m_k": 0.691, "along_x_y_and_z_at_300_k_w_per_m_k": [0.657, 0.699, 0.718], "by_temperature_w_per_m_k": {"100 K": 0.333, "150 K": 0.469, "200 K": 0.569, "250 K": 0.64, "300 K": 0.691, "400 K": 0.756, "500 K": 0.792, "600 K": 0.814}, "notes_on_the_results": {"cautions": ["In this cell, some interpolated modes away from Γ are imaginary, and are left out."]}}, "dielectric_response": {"method": "Perturbation theory in r²SCAN+rVV10 by our DFT code, on a shifted 2×2×2 mesh, with the ions' part from the harmonic modes at Γ. One soft mode can dominate that part in a cell.", "known_error": "These weren't themselves checked against measurements. In 356 oxide cells both constants were a median 2% above those of a method in VASP, whose static constant erred by about 25% against measured oxides. That one was 1.6 to 1.8 times too high for five of nine films with much La or Zr, and only 0.4 to 0.6 of the four highest measured constants, those of Nb₂O₅, SrTa₂O₆, LaLuO₃ and a bismuth borate.", "electronic_dielectric_constant": 5.13, "static_dielectric_constant": 39.3, "mean_born_charges_e": {"Bi": 4.65, "Nb": 6.14, "O": -2.63}}, "run_times": ["r²SCAN+rVV10 relaxation, perturbation theory with a field and Allen–Feldman sums in our DFT code (100 atoms): 719 s on 16 vCPUs (AMD EPYC)."]}